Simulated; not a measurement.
{"formula": "K2Hg2NiBr8", "space_group": "C2/m", "property": "effective masses", "method": {"name": "r²SCAN+U+rVV10 without spin–orbit coupling or phonons, as the bare bands' conductivity masses, averaged over each edge's carriers at 300 K", "program": "The DFT code and BoltzTraP2 26.3.1"}, "notes": ["A carrier's mass is the harmonic mean over directions.", "The distance to the next band is the least at one k-point, among the states within 0.1 eV of the edge.", "The masses are averaged over magnetic domains.", "The moments are held in their order, which a real crystal may have lost at 300 K. Another order, even of nearly the same energy, can halve or double a heavy mass.", "Values are capped at 50 mₑ. A heavier mass is only rough, and the interpolation's noise can make it far too light.", "These masses can depend strongly on the U, and with the same U two codes differed by a quarter in one of our tests. Real carriers in such a crystal may hop as small polarons, which are left out.", "The remaining notes are on the crystal's structure and ground state.", "In our tests on five chlorides and bromides, the gap in r²SCAN with a U was up to 1.5 eV too narrow.", "r²SCAN+U+rVV10 can choose the wrong magnetic order, or give one to a crystal that really has none."], "caution": "Some of these results are doubtful; see the notes after them.", "values": {"electron_mass_mₑ": 10, "electron_masses_by_direction_mₑ": {"at 18° from c": 5.4, "at 18° from the normal to the bc plane": 14, "along b": 32}, "electron_density_of_states_mass_mₑ": 4.0, "effective_density_of_conduction_states_at_300_K_per_cm3": 2e+20, "distance_to_the_next_conduction_band_of_its_spin_eV": 0.16, "hole_mass_mₑ": 2.8, "hole_masses_by_direction_mₑ": {"along b": 1.0, "at 2° from the normal to the bc plane": 13, "at 2° from c": "over 50"}, "hole_density_of_states_mass_mₑ": 5.6, "effective_density_of_valence_states_at_300_K_per_cm3": 3.4e+20, "distance_to_the_next_valence_band_of_its_spin_eV": 0.32}, "structure": {"cell": {"a": 11.777, "b": 7.189, "c": 9.438, "beta": 105.88}, "sites": [["K", "4i", 0.4051, 0, 0.1721], ["Hg", "4i", 0.1395, 0, 0.3871], ["Ni", "2a", 0, 0, 0], ["Br", "4i", 0.0792, 0, 0.7199], ["Br", "4i", 0.3543, 0, 0.5067], ["Br", "8j", 0.1429, 0.2424, 0.1253]], "relaxed_in": "r²SCAN+U+rVV10 (U = 2.4 eV on Ni)", "starting_structure": "a calculated one, made by putting other elements into a structure from the Materials Project or the Crystallography Open Database and relaxing it with the learned potential PET-OMat"}, "ground_state": {"method": "r²SCAN+U+rVV10", "program": "dft", "energy_above_hull_meV_per_atom": 41, "magnetic_order": "antiferromagnetic"}, "notes_on_the_results": {"notes": ["Holes: 1.01 mₑ along b, 13.2 at 2° from the normal to the bc plane and 61 at 2° from c, with a harmonic mean of 2.78. Their density-of-states mass, with all bands and valleys, is 5.64 mₑ. At the edge's own wavevector, the next band of its spin lies 0.35 eV lower. Among the states within 0.1 eV of the edge, that vertical distance falls to about 0.32 eV.", "The magnetic cell is twice as large as the crystal's primitive cell. That folds the bands, so the next band can be the same one, brought from another wavevector."], "on_the_method": {"known_error": "We have no test on magnets or on bands as narrow as its electrons', whose masses depend strongly on the functional and the U, and whose real carriers often hop as small polarons."}}, "run_times": {"this_property": ["r²SCAN+U+rVV10 single point with band energies, 6 runs (26 atoms, 64 k-points, spin-polarised): from 40 s (bands at 1 k-point) to 7.0 min (bands at 38 k-points) on 16 vCPUs (Intel Xeon), summing to 23 min.", "BoltzTraP2, band interpolation and Boltzmann transport (26 atoms, 12 bands, 553 irreducible k-points): 7 s on 4 vCPUs (AMD EPYC).", "Together these used 6.3 vCPU-hours."]}}